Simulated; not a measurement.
{"material": "amorphous Al₀.₈Zr₀.₂O₁.₆ on Si", "family": "amorphous insulators on silicon, germanium and other cubic channels", "design": {"channel": "Si", "host": "Al", "guest": "Zr", "share": 0.2, "nitrogen": 0}, "what": "one periodic stack of amorphous Al₀.₈Zr₀.₂O₁.₆ and Si(001), with two interfaces", "formula": "Al40Zr10O96Si88", "method": "A stack is periodic, with two abrupt interfaces on Si(001), and has no native oxide, interlayer, hydrogen or fixed charge. The insulator has just enough extra anions to take the electrons of the faces' cut bonds. The insulator was melted and quenched between the faces by the learned potential PET-MAD, with every mass set to 25 u, under restraints that keep the channel whole, its back bonds free of anions, the anions apart and the film unpolarised. Then r²SCAN relaxed it for up to about eight steps at one k-point, with the channel's inner planes held, and lined up the two sides by the potentials at their atoms. The insulator's edges are medians over 6 cells of the glass alone, which PET-MAD quenched and r²SCAN relaxed. They are from PBE0 with 1/ε∞ of exact exchange, in one snapshot of PET-MAD's zero-point and 300 K vibrations. The channel's edges are HSE06's at r²SCAN's lattice, with the valence edge raised as spin–orbit coupling raises r²SCAN's. The code is our DFT code, but for the channel's lattice and spin–orbit shift and the glass's ε∞, which are VASP's.", "check_against_measurements": {"summary": "This method failed its check, against internal photoemission from one group on 12 channels and photoemission from seven groups on silicon. Between channels, a change in the insulator's conduction edge over the channel's valence edge was 0.68 eV off (root mean square), where 0.5 was allowed and predicting no change gives 0.70. A change of insulator was 0.69 eV off for electrons, against 0.64, and 0.87 for holes, against 0.92. Without silica, both were about twice as far off as predicting no change. Against internal photoemission, the conduction edges of insulators other than silica lay 0.5 eV too low on silicon, on average, and 0.5 eV too high on germanium. Barriers for holes were 0.7 eV too high on average, and Al₂O₃'s and HfO₂'s on silicon 0.9 to 2.3 eV too high. Nine of the alloy channels weren't compared, SiGe among them. The channel's gap, which the barrier for electrons subtracts, is unchecked, as are the density, the permittivity and the bonds.", "properties": {}}, "caveats": ["The potential feels no long-range field, and it sets where the ions near the interface end up, and so the interface's dipole. Melting eight pairs again in r²SCAN moved their mean barriers by up to 0.7 eV, and the standard errors leave that out.", "A stack has a gap if r²SCAN gives it over 0.3 eV at its one k-point. The others are averaged in, and the mean is unsound if they are the majority.", "By our own rule, a cell is partly crystallised if its cations' strongest Bragg peak is over half a perfect crystal's. Glassy ones have 0.15 to 0.4 of it, and some lie between.", "The hybrid's gaps of these glasses can miss those of real films by about 2 eV either way. Silica's is 9.9 eV against a measured 8.9 (Afanas'ev and Stesmans, 2000)."], "why_null": "On silicon, melts by this potential put the conduction edges of Al₂O₃, AlN and ZrO₂ 0.9 to 1.7 eV below those from internal photoemission, so such melts' barriers are left null where the cations are mostly Al or mostly Zr.", "against_photoemission": "This very pair wasn't compared. In the check's Al₂O₃ on Si, the insulator's conduction edge over the channel's valence edge is 1.37 eV below the median of 4 series of measurements (whose values span 0.6 eV), and the barrier for holes is 1.87 eV above the median of 6 series of measurements (whose values span 1.0 eV). This design may miss by another amount.", "this_stack": {"electron_barrier_ev": null, "hole_barrier_ev": null, "r2scan_gap_at_one_k_point_ev": 0.972}, "mean_of_all_stacks": {"electron_barrier_ev": null, "hole_barrier_ev": null, "percent_with_a_gap": 100.0}, "partly_crystallised": false, "strongest_bragg_peak_of_the_cations": 0.252, "mean_atom_of_the_channel_faces": {"bonds_to_insulator_anions": 2.0, "bonds_to_insulator_cations": 0.0, "bonds_along_the_face": 0.0, "share_with_under_four_bonds": 0.0}, "largest_force_left_ev_angstrom": 0.036, "quench_ps": 13.8, "structure_from_learned_potential": {"lattice_angstrom": [[10.88, 0.0, 0.0], [0.0, 10.88, 0.0], [0.0, 0.0, 31.631]], "sites_fractional": [["Si", 0.0232, 0.0357, 0.4249], ["Si", 0.2324, 0.2331, 0.4216], ["Si", 0.025, 0.5275, 0.4328], ["Si", 0.2248, 0.7409, 0.4303], ["Si", 0.521, 0.0227, 0.433], ["Si", 0.725, 0.2379, 0.4297], ["Si", 0.5253, 0.5198, 0.4353], ["Si", 0.7357, 0.7302, 0.436], ["Si", 0.1221, 0.3831, 0.386], ["Si", 0.376, 0.1157, 0.3856], ["Si", 0.1212, 0.8785, 0.3855], ["Si", 0.3741, 0.6257, 0.3923], ["Si", 0.6197, 0.3786, 0.3875], ["Si", 0.8717, 0.1358, 0.386], ["Si", 0.6292, 0.8755, 0.3921], ["Si", 0.8758, 0.6269, 0.39], ["Si", 0.9988, 0.2564, 0.3433], ["Si", 0.2507, 0.9954, 0.3426], ["Si", 0.9957, 0.751, 0.3443], ["Si", 0.2547, 0.503, 0.345], ["Si", 0.4976, 0.2503, 0.3443], ["Si", 0.7508, 0.9994, 0.3455], ["Si", 0.5006, 0.751, 0.3474], ["Si", 0.7515, 0.5008, 0.3454], ["Si", 0.125, 0.125, 0.301], ["Si", 0.375, 0.375, 0.301], ["Si", 0.125, 0.625, 0.301], ["Si", 0.375, 0.875, 0.301], ["Si", 0.625, 0.125, 0.301], ["Si", 0.875, 0.375, 0.301], ["Si", 0.625, 0.625, 0.301], ["Si", 0.875, 0.875, 0.301], ["Si", 0.0, 0.0, 0.258], ["Si", 0.25, 0.25, 0.258], ["Si", 0.0, 0.5, 0.258], ["Si", 0.25, 0.75, 0.258], ["Si", 0.5, 0.0, 0.258], ["Si", 0.75, 0.25, 0.258], ["Si", 0.5, 0.5, 0.258], ["Si", 0.75, 0.75, 0.258], ["Si", 0.125, 0.375, 0.215], ["Si", 0.375, 0.125, 0.215], ["Si", 0.125, 0.875, 0.215], ["Si", 0.375, 0.625, 0.215], ["Si", 0.625, 0.375, 0.215], ["Si", 0.875, 0.125, 0.215], ["Si", 0.625, 0.875, 0.215], ["Si", 0.875, 0.625, 0.215], ["Si", 0.0, 0.25, 0.172], ["Si", 0.25, 0.0, 0.172], ["Si", 0.0, 0.75, 0.172], ["Si", 0.25, 0.5, 0.172], ["Si", 0.5, 0.25, 0.172], ["Si", 0.75, 0.0, 0.172], ["Si", 0.5, 0.75, 0.172], ["Si", 0.75, 0.5, 0.172], ["Si", 0.125, 0.125, 0.129], ["Si", 0.375, 0.375, 0.129], ["Si", 0.125, 0.625, 0.129], ["Si", 0.375, 0.875, 0.129], ["Si", 0.625, 0.125, 0.129], ["Si", 0.875, 0.375, 0.129], ["Si", 0.625, 0.625, 0.129], ["Si", 0.875, 0.875, 0.129], ["Si", 0.0034, 0.9965, 0.0842], ["Si", 0.2528, 0.2462, 0.0881], ["Si", 0.0027, 0.4982, 0.0865], ["Si", 0.2474, 0.7504, 0.0846], ["Si", 0.501, 1.0, 0.0844], ["Si", 0.7545, 0.2457, 0.0848], ["Si", 0.5021, 0.4968, 0.0882], ["Si", 0.7421, 0.7593, 0.0869], ["Si", 0.1327, 0.3698, 0.0455], ["Si", 0.3693, 0.1212, 0.0434], ["Si", 0.1247, 0.8704, 0.0379], ["Si", 0.3773, 0.6195, 0.0462], ["Si", 0.6238, 0.3712, 0.0451], ["Si", 0.8834, 0.1249, 0.0398], ["Si", 0.624, 0.8819, 0.038], ["Si", 0.872, 0.631, 0.0496], ["Si", 0.0355, 0.2317, 0.9995], ["Si", 0.2342, 0.0174, 0.9958], ["Si", 0.9693, 0.7576, 0.0005], ["Si", 0.2798, 0.4709, 0.0038], ["Si", 0.4801, 0.2632, 0.0035], ["Si", 0.7822, 0.9815, 0.9952], ["Si", 0.514, 0.7229, 0.0024], ["Si", 0.73, 0.5255, 0.0091], ["O", 0.9509, 0.4123, 0.8126], ["O", 0.4708, 0.5905, 0.5558], ["O", 0.0856, 0.4481, 0.5913], ["O", 0.2991, 0.9649, 0.9535], ["O", 0.1247, 0.1396, 0.4391], ["O", 0.3317, 0.2244, 0.8108], ["O", 0.6004, 0.6508, 0.8356], ["O", 0.9955, 0.3142, 0.9594], ["O", 0.5051, 0.1819, 0.6522], ["O", 0.9236, 0.941, 0.5514], ["O", 0.8083, 0.6153, 0.7928], ["Al", 0.2325, 0.0517, 0.6358], ["Al", 0.9967, 0.8553, 0.6461], ["O", 0.4153, 0.6887, 0.6241], ["O", 0.5026, 0.212, 0.5211], ["Al", 0.1219, 0.6814, 0.6893], ["O", 0.088, 0.1831, 0.571], ["Al", 0.5907, 0.1832, 0.6968], ["O", 0.8716, 0.5036, 0.8904], ["Zr", 0.7495, 0.9419, 0.5853], ["O", 0.9967, 0.9184, 0.8896], ["O", 0.3602, 0.5735, 0.8753], ["O", 0.7043, 0.3103, 0.9068], ["Al", 0.7265, 0.7473, 0.8158], ["O", 0.734, 0.5424, 0.5173], ["Al", 0.9507, 0.2444, 0.812], ["O", 0.7672, 0.3079, 0.4717], ["Al", 0.9997, 0.0498, 0.583], ["Al", 0.2368, 0.4514, 0.5714], ["O", 0.0553, 0.9756, 0.7964], ["O", 0.7599, 0.7167, 0.7062], ["O", 0.3625, 0.8502, 0.5514], ["Al", 0.2121, 0.3308, 0.7856], ["Al", 0.4589, 0.071, 0.6164], ["O", 0.1125, 0.495, 0.8904], ["O", 0.4823, 0.9827, 0.4829], ["O", 0.6558, 0.1058, 0.8757], ["O", 0.5502, 0.0437, 0.7257], ["O", 0.3821, 0.3692, 0.9879], ["O", 0.5825, 0.5603, 0.7426], ["Zr", 0.274, 0.3811, 0.6756], ["Al", 0.3639, 0.7053, 0.5701], ["O", 0.8882, 0.1749, 0.7675], ["O", 0.5954, 0.4129, 0.5794], ["O", 0.3176, 0.1219, 0.5947], ["O", 0.2652, 0.7452, 0.6954], ["O", 0.9222, 0.3966, 0.6597], ["Zr", 0.4114, 0.1457, 0.7613], ["O", 0.875, 0.1659, 0.854], ["Zr", 0.6593, 0.8839, 0.7268], ["O", 0.1267, 0.6337, 0.4456], ["Al", 0.4074, 0.3166, 0.4985], ["O", 0.4432, 0.7462, 0.9583], ["Al", 0.2395, 0.1737, 0.5489], ["Al", 0.0059, 0.4541, 0.7084], ["O", 0.2308, 0.9067, 0.8526], ["O", 0.4458, 0.812, 0.8807], ["O", 0.7388, 0.2481, 0.6881], ["Al", 0.512, 0.6519, 0.883], ["O", 0.2108, 0.1922, 0.667], ["O", 0.5713, 0.0241, 0.5805], ["Al", 0.3153, 0.5672, 0.8207], ["O", 0.2528, 0.062, 0.5121], ["Zr", 0.8352, 0.991, 0.8829], ["Al", 0.386, 0.7955, 0.6656], ["Al", 0.6261, 0.6351, 0.6963], ["O", 0.0062, 0.614, 0.7264], ["O", 0.8393, 0.4434, 0.7327], ["Zr", 0.2045, 0.0598, 0.8148], ["Al", 0.8059, 0.4519, 0.7895], ["Al", 0.1067, 0.8101, 0.8728], ["O", 0.9559, 0.9801, 0.4653], ["O", 0.211, 0.7454, 0.913], ["O", 0.321, 0.3027, 0.4541], ["O", 0.5408, 0.1899, 0.9646], ["O", 0.9961, 0.1021, 0.7], ["Al", 0.1277, 0.1786, 0.7144], ["Al", 0.046, 0.5259, 0.8397], ["Zr", 0.5002, 0.5058, 0.6192], ["Al", 0.2351, 0.5837, 0.9111], ["O", 0.5418, 0.2778, 0.7396], ["O", 0.0935, 0.3289, 0.7326], ["Al", 0.8505, 0.1615, 0.7149], ["Zr", 0.9846, 0.4896, 0.939], ["O", 0.1096, 0.2255, 0.8142], ["Al", 0.5721, 0.0714, 0.5232], ["Al", 0.851, 0.9339, 0.5006], ["O", 0.9641, 0.4756, 0.4754], ["Al", 0.6506, 0.1656, 0.9277], ["O", 0.282, 0.3333, 0.5365], ["O", 0.6034, 0.7956, 0.778], ["O", 0.8759, 0.8678, 0.9835], ["O", 0.3214, 0.3324, 0.74], ["Al", 0.3312, 0.9263, 0.5051], ["Zr", 0.96, 0.9543, 0.7453], ["Al", 0.518, 0.6451, 0.7868], ["Zr", 0.9531, 0.3063, 0.5984], ["O", 0.9967, 0.6617, 0.9626], ["Al", 0.584, 0.4987, 0.5325], ["O", 0.2143, 0.5228, 0.9615], ["O", 0.7558, 0.0435, 0.9469], ["O", 0.6636, 0.5127, 0.6614], ["O", 0.6249, 0.1295, 0.4432], ["Al", 0.0654, 0.6174, 0.5866], ["O", 0.282, 0.819, 0.4681], ["O", 0.0679, 0.6856, 0.8406], ["O", 0.7632, 0.8558, 0.8539], ["O", 0.3331, 0.4178, 0.615], ["O", 0.4299, 0.4969, 0.7911], ["O", 0.6001, 0.5606, 0.9138], ["O", 0.3696, 0.7157, 0.8028], ["O", 0.4353, 0.4655, 0.6859], ["O", 0.059, 0.7058, 0.6351], ["Al", 0.3455, 0.834, 0.9266], ["Al", 0.7263, 0.2425, 0.8555], ["Al", 0.7262, 0.4711, 0.914], ["O", 0.7992, 0.7774, 0.4832], ["O", 0.9469, 0.6536, 0.5543], ["O", 0.0946, 0.9732, 0.6223], ["O", 0.7141, 0.3453, 0.8146], ["O", 0.7149, 0.7783, 0.5652], ["O", 0.7225, 0.0137, 0.5189], ["O", 0.6241, 0.6309, 0.447], ["O", 0.8636, 0.3581, 0.5522], ["O", 0.8467, 0.8921, 0.635], ["Al", 0.8693, 0.6809, 0.7452], ["O", 0.2239, 0.6155, 0.5664], ["Al", 0.8389, 0.4178, 0.5024], ["O", 0.1307, 0.1231, 0.9838], ["O", 0.389, 0.9909, 0.8005], ["Al", 0.376, 0.8549, 0.8317], ["O", 0.7892, 0.0115, 0.7166], ["O", 0.5378, 0.7762, 0.6899], ["Al", 0.8056, 0.6825, 0.5338], ["O", 0.84, 0.8308, 0.7695], ["O", 0.7966, 0.4773, 0.9659], ["O", 0.2296, 0.0959, 0.7474], ["O", 0.6288, 0.6288, 0.9961], ["Al", 0.471, 0.4282, 0.7415], ["O", 0.0293, 0.8397, 0.7015], ["O", 0.1858, 0.478, 0.8088], ["O", 0.8774, 0.1345, 0.6049], ["O", 0.1495, 0.5096, 0.6808], ["O", 0.5019, 0.4524, 0.4844], ["Al", 0.7735, 0.4078, 0.6823], ["O", 0.3654, 0.9561, 0.6484]]}, "structure_after_r2scan": {"lattice_angstrom": [[10.88, 0.0, 0.0], [0.0, 10.88, 0.0], [0.0, 0.0, 31.631]], "sites_fractional": [["Si", 0.0246, 0.0344, 0.424], ["Si", 0.2316, 0.2321, 0.4196], ["Si", 0.0248, 0.5264, 0.431], ["Si", 0.2256, 0.7374, 0.4289], ["Si", 0.5207, 0.0206, 0.431], ["Si", 0.7238, 0.2357, 0.4279], ["Si", 0.5259, 0.5183, 0.433], ["Si", 0.7341, 0.7286, 0.4334], ["Si", 0.1214, 0.3825, 0.385], ["Si", 0.3751, 0.1144, 0.3847], ["Si", 0.122, 0.877, 0.3853], ["Si", 0.3739, 0.6234, 0.3913], ["Si", 0.6194, 0.3766, 0.3862], ["Si", 0.8723, 0.1338, 0.3857], ["Si", 0.6284, 0.8745, 0.3907], ["Si", 0.8759, 0.626, 0.389], ["Si", 0.9983, 0.2552, 0.3428], ["Si", 0.2497, 0.9941, 0.3421], ["Si", 0.9962, 0.751, 0.3438], ["Si", 0.2539, 0.5021, 0.3441], ["Si", 0.4967, 0.2487, 0.3434], ["Si", 0.7508, 0.9996, 0.3447], ["Si", 0.4998, 0.749, 0.3464], ["Si", 0.7512, 0.5002, 0.3446], ["Si", 0.125, 0.125, 0.301], ["Si", 0.375, 0.375, 0.301], ["Si", 0.125, 0.625, 0.301], ["Si", 0.375, 0.875, 0.301], ["Si", 0.625, 0.125, 0.301], ["Si", 0.875, 0.375, 0.301], ["Si", 0.625, 0.625, 0.301], ["Si", 0.875, 0.875, 0.301], ["Si", 0.0, 0.0, 0.258], ["Si", 0.25, 0.25, 0.258], ["Si", 0.0, 0.5, 0.258], ["Si", 0.25, 0.75, 0.258], ["Si", 0.5, 0.0, 0.258], ["Si", 0.75, 0.25, 0.258], ["Si", 0.5, 0.5, 0.258], ["Si", 0.75, 0.75, 0.258], ["Si", 0.125, 0.375, 0.215], ["Si", 0.375, 0.125, 0.215], ["Si", 0.125, 0.875, 0.215], ["Si", 0.375, 0.625, 0.215], ["Si", 0.625, 0.375, 0.215], ["Si", 0.875, 0.125, 0.215], ["Si", 0.625, 0.875, 0.215], ["Si", 0.875, 0.625, 0.215], ["Si", 0.0, 0.25, 0.172], ["Si", 0.25, 0.0, 0.172], ["Si", 0.0, 0.75, 0.172], ["Si", 0.25, 0.5, 0.172], ["Si", 0.5, 0.25, 0.172], ["Si", 0.75, 0.0, 0.172], ["Si", 0.5, 0.75, 0.172], ["Si", 0.75, 0.5, 0.172], ["Si", 0.125, 0.125, 0.129], ["Si", 0.375, 0.375, 0.129], ["Si", 0.125, 0.625, 0.129], ["Si", 0.375, 0.875, 0.129], ["Si", 0.625, 0.125, 0.129], ["Si", 0.875, 0.375, 0.129], ["Si", 0.625, 0.625, 0.129], ["Si", 0.875, 0.875, 0.129], ["Si", 0.0032, 0.9967, 0.0844], ["Si", 0.2541, 0.2452, 0.0882], ["Si", 0.0026, 0.4982, 0.0868], ["Si", 0.2485, 0.7501, 0.0849], ["Si", 0.5017, 0.9992, 0.0842], ["Si", 0.7547, 0.2457, 0.0847], ["Si", 0.5035, 0.4962, 0.0879], ["Si", 0.7422, 0.7586, 0.0866], ["Si", 0.1316, 0.3689, 0.0461], ["Si", 0.3722, 0.1219, 0.043], ["Si", 0.126, 0.8714, 0.0386], ["Si", 0.3774, 0.6193, 0.046], ["Si", 0.626, 0.3711, 0.0441], ["Si", 0.8829, 0.1243, 0.0395], ["Si", 0.623, 0.8803, 0.0368], ["Si", 0.8729, 0.6303, 0.0495], ["Si", 0.0381, 0.2283, 0.0002], ["Si", 0.2362, 0.0172, 0.9968], ["Si", 0.9709, 0.7602, 0.0017], ["Si", 0.2804, 0.4686, 0.0053], ["Si", 0.4813, 0.2647, 0.0028], ["Si", 0.7829, 0.98, 0.995], ["Si", 0.5152, 0.7183, 0.0012], ["Si", 0.7326, 0.5254, 0.0082], ["O", 0.946, 0.4175, 0.816], ["O", 0.4691, 0.5828, 0.5544], ["O", 0.0778, 0.4449, 0.5863], ["O", 0.3025, 0.9623, 0.9547], ["O", 0.1246, 0.1397, 0.4383], ["O", 0.3356, 0.2115, 0.8132], ["O", 0.5922, 0.6555, 0.8344], ["O", 0.999, 0.3121, 0.9599], ["O", 0.5116, 0.1754, 0.6482], ["O", 0.9242, 0.9341, 0.5495], ["O", 0.7928, 0.5968, 0.7906], ["Al", 0.2316, 0.0464, 0.6328], ["Al", 0.9912, 0.8558, 0.6403], ["O", 0.4133, 0.6791, 0.6226], ["O", 0.501, 0.2092, 0.5183], ["Al", 0.1176, 0.6846, 0.6833], ["O", 0.0869, 0.184, 0.5667], ["Al", 0.5862, 0.1813, 0.6948], ["O", 0.8875, 0.5101, 0.8908], ["Zr", 0.7488, 0.9447, 0.5831], ["O", 0.9929, 0.9234, 0.8885], ["O", 0.3629, 0.5747, 0.8773], ["O", 0.7178, 0.3098, 0.9068], ["Al", 0.7258, 0.7376, 0.8126], ["O", 0.7314, 0.5405, 0.5158], ["Al", 0.9547, 0.2553, 0.8119], ["O", 0.7646, 0.3062, 0.4701], ["Al", 0.0013, 0.0495, 0.5775], ["Al", 0.2308, 0.4445, 0.5685], ["O", 0.0448, 0.9794, 0.7924], ["O", 0.7471, 0.7093, 0.7023], ["O", 0.3631, 0.8441, 0.5503], ["Al", 0.233, 0.3315, 0.7947], ["Al", 0.4579, 0.0684, 0.6125], ["O", 0.115, 0.4966, 0.8935], ["O", 0.4831, 0.9782, 0.481], ["O", 0.6561, 0.1082, 0.8756], ["O", 0.5477, 0.0418, 0.7235], ["O", 0.3818, 0.3697, 0.987], ["O", 0.5581, 0.5637, 0.7385], ["Zr", 0.2549, 0.3758, 0.6746], ["Al", 0.3635, 0.6984, 0.5682], ["O", 0.865, 0.2573, 0.7661], ["O", 0.5881, 0.4036, 0.5774], ["O", 0.3157, 0.1204, 0.5922], ["O", 0.2625, 0.743, 0.6914], ["O", 0.9045, 0.4043, 0.6525], ["Zr", 0.4104, 0.1382, 0.7603], ["O", 0.8723, 0.164, 0.8484], ["Zr", 0.6597, 0.8769, 0.7259], ["O", 0.1268, 0.6312, 0.4447], ["Al", 0.4072, 0.3151, 0.4958], ["O", 0.4463, 0.7363, 0.9555], ["Al", 0.2398, 0.1708, 0.5458], ["Al", 0.9994, 0.461, 0.6976], ["O", 0.2215, 0.9006, 0.8491], ["O", 0.4426, 0.815, 0.8801], ["O", 0.737, 0.245, 0.6892], ["Al", 0.5141, 0.6542, 0.884], ["O", 0.2079, 0.178, 0.666], ["O", 0.5704, 0.0224, 0.5765], ["Al", 0.3123, 0.5642, 0.8233], ["O", 0.2525, 0.0548, 0.5107], ["Zr", 0.8297, 0.9891, 0.8799], ["Al", 0.3837, 0.7933, 0.6622], ["Al", 0.6097, 0.6346, 0.6924], ["O", 0.9994, 0.616, 0.7191], ["O", 0.8267, 0.4669, 0.7265], ["Zr", 0.2, 0.0534, 0.8117], ["Al", 0.8037, 0.428, 0.7857], ["Al", 0.1003, 0.8095, 0.8742], ["O", 0.9598, 0.9781, 0.465], ["O", 0.2111, 0.7474, 0.9128], ["O", 0.3192, 0.3037, 0.4521], ["O", 0.5419, 0.1953, 0.9627], ["O", 0.9866, 0.0987, 0.7101], ["Al", 0.1252, 0.1746, 0.714], ["Al", 0.0161, 0.5306, 0.8498], ["Zr", 0.4877, 0.4921, 0.6171], ["Al", 0.2373, 0.5856, 0.9131], ["O", 0.5299, 0.2764, 0.7366], ["O", 0.0831, 0.3302, 0.7141], ["Al", 0.8436, 0.1667, 0.7226], ["Zr", 0.9964, 0.491, 0.9445], ["O", 0.1099, 0.225, 0.8068], ["Al", 0.5745, 0.0706, 0.5194], ["Al", 0.8516, 0.9297, 0.4984], ["O", 0.9643, 0.4721, 0.4735], ["Al", 0.6566, 0.1676, 0.928], ["O", 0.2821, 0.3295, 0.5339], ["O", 0.5982, 0.7904, 0.7749], ["O", 0.8764, 0.8668, 0.9829], ["O", 0.3054, 0.3291, 0.7424], ["Al", 0.333, 0.9204, 0.5036], ["Zr", 0.9578, 0.9278, 0.7422], ["Al", 0.5104, 0.6409, 0.786], ["Zr", 0.9461, 0.3042, 0.5945], ["O", 0.0036, 0.6675, 0.9632], ["Al", 0.5832, 0.4927, 0.5309], ["O", 0.2122, 0.524, 0.9634], ["O", 0.7564, 0.0416, 0.9462], ["O", 0.6455, 0.5069, 0.6591], ["O", 0.6244, 0.1269, 0.4426], ["Al", 0.0628, 0.6147, 0.5818], ["O", 0.2838, 0.8122, 0.4674], ["O", 0.0509, 0.6866, 0.8439], ["O", 0.7632, 0.8552, 0.8483], ["O", 0.3196, 0.4061, 0.6135], ["O", 0.423, 0.4896, 0.7919], ["O", 0.6141, 0.5632, 0.9105], ["O", 0.3629, 0.7108, 0.8029], ["O", 0.4178, 0.4531, 0.6847], ["O", 0.0539, 0.7082, 0.6286], ["Al", 0.3468, 0.8329, 0.9273], ["Al", 0.724, 0.2443, 0.8547], ["Al", 0.7392, 0.4723, 0.9124], ["O", 0.7966, 0.7758, 0.4808], ["O", 0.9462, 0.6511, 0.549], ["O", 0.0913, 0.9736, 0.6179], ["O", 0.6958, 0.3528, 0.8171], ["O", 0.7182, 0.7798, 0.5633], ["O", 0.7255, 0.0135, 0.5167], ["O", 0.6241, 0.6292, 0.4455], ["O", 0.8553, 0.3549, 0.5492], ["O", 0.8388, 0.8983, 0.6359], ["Al", 0.8507, 0.6464, 0.7403], ["O", 0.2231, 0.609, 0.564], ["Al", 0.8368, 0.4177, 0.4994], ["O", 0.134, 0.1221, 0.983], ["O", 0.3841, 0.9831, 0.7987], ["Al", 0.3706, 0.8505, 0.8313], ["O", 0.7869, 0.0169, 0.7321], ["O", 0.5327, 0.7809, 0.6867], ["Al", 0.8029, 0.6814, 0.5309], ["O", 0.8372, 0.8046, 0.765], ["O", 0.804, 0.4802, 0.965], ["O", 0.2316, 0.0901, 0.7458], ["O", 0.6304, 0.6258, 0.9936], ["Al", 0.4554, 0.4259, 0.7403], ["O", 0.0359, 0.8408, 0.6941], ["O", 0.1854, 0.473, 0.8143], ["O", 0.8754, 0.1296, 0.5992], ["O", 0.1428, 0.5169, 0.6718], ["O", 0.5019, 0.4506, 0.4823], ["Al", 0.7616, 0.4067, 0.6787], ["O", 0.3648, 0.9515, 0.6438]]}, "definitions": "The barrier for holes is the channel's valence edge less the insulator's, and that for electrons is the insulator's conduction edge less the channel's. By our own rule, the glass's valence edge passes over one filled level for every 20 anions, which in oxides usually puts it 0.2 to 0.7 eV under the highest, and with nitrogen can put it further. Its conduction edge passes over up to as many empty levels that are spread over fewer than ten atoms.", "run_times": ["r²SCAN and HSE06 on the channel's crystal in our DFT code (8 atoms): 26 s on 16 vCPUs (Intel Xeon).", "melt, quench and vibrations of the glass with PET-MAD, 6 runs (117 atoms): 1,742 to 2,036 s each on 4 vCPUs (AMD EPYC).", "r²SCAN relaxation of the glass in our DFT code, 6 runs (117 atoms): 76 to 155 s each on 16 vCPUs (AMD EPYC).", "levels of the glass in our DFT code, once with HSE06 and twice with dielectric-dependent PBE0, 6 runs (117 atoms): 183 to 351 s each on 16 vCPUs (AMD EPYC, Intel Xeon).", "melt and quench of the insulator on the channel with PET-MAD, 10 runs (234 atoms): 627 to 1,438 s each on 16 vCPUs (AMD EPYC, Intel Xeon).", "r²SCAN relaxation of the stack in our DFT code, 10 runs (234 atoms): 113 to 273 s each on 16 vCPUs (AMD EPYC, Intel Xeon)."]}